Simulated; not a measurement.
{"formula": "MgHgSe2", "space_group": "C2/m", "property": "relaxed structure and formation energy", "method": {"name": "r²SCAN+rVV10", "program": "dft"}, "notes": ["The values with spin–orbit coupling rest on a further run, with no atom moved. All the others leave it out.", "The hull is built from a list of measured and predicted phases of these elements, in the same method. Most of those were relaxed by a learned potential and then loosely by DFT, which in a few left the potential's cell as it was.", "The formation energy is relative to hcp Mg, solid Hg and trigonal Se.", "Without spin–orbit coupling, a narrow gap in r²SCAN+rVV10 of a compound of Sb, Te, Hg or Tl can be too wide as well as too narrow."], "caution": "Some of these results are doubtful; see the notes after them.", "values": {"formation_energy_eV_per_atom": -0.788, "energy_above_hull_meV_per_atom": 75, "cohesive_energy_eV_per_atom": 2.78, "band_gap_eV": 1.17, "gap_is_direct": false, "least_direct_gap_eV": 1.69, "density_g_per_cm3": 6.54, "volume_Å3_per_atom": 24.29, "magnetic_order": "none", "formation_energy_with_spin_orbit_eV_per_atom": -0.79, "band_gap_with_spin_orbit_eV": 1.12, "least_direct_gap_with_spin_orbit_eV": 1.67, "dimensions_of_bonding": 3, "is_polar": false, "nearest_neighbours_Å": {"Hg–Se": 2.47, "Mg–Se": 2.7}, "neighbours": {"Mg": "6 Se (4 at 2.70 and 2 at 2.83 Å) [MgSe₆ octahedron, angles 83 to 97°]", "Hg": "2 Se at 2.47 Å (180° apart) [4 more Se at 3.54 Å]", "Se": "1 Hg at 2.47 Å and 3 Mg (2 at 2.70 and 1 at 2.83 Å)"}, "shortest_distances_of_other_pairs_Å": {"Mg–Hg": 3.92, "Mg–Mg": 3.93, "Hg–Hg": 3.93}, "lowest_mixture_of_other_formulas": [{"formula": "HgSe", "space_group": "P3_221", "share_of_atoms": 0.5, "formation_energy_eV_per_atom": -0.254, "structure_is_from": "the Materials Project"}, {"formula": "MgSe", "space_group": "Fm-3m", "share_of_atoms": 0.5, "formation_energy_eV_per_atom": -1.473, "structure_is_from": "the Materials Project"}], "energy_above_that_mixture_meV_per_atom": 75}, "structure": {"cell": {"a": 7.319, "b": 3.928, "c": 6.783, "beta": 85.23}, "sites": [["Mg", "2a", 0, 0, 0], ["Hg", "2d", 0, 0.5, 0.5], ["Se", "4i", 0.32, 0, 0.2079]], "relaxed_in": "r²SCAN+rVV10", "before_relaxation": {"source": "a calculated one from the Alexandria database", "space_group": "C2/m", "cell": {"a": 7.515, "b": 4.088, "c": 7.486, "beta": 98.99}, "sites": [["Mg", "2a", 0, 0, 0], ["Hg", "2d", 0, 0.5, 0.5], ["Se", "4i", 0.358, 0, 0.1773]]}}, "notes_on_the_results": {"notes": ["DFT reaches this structure both by itself and after a learned potential has taken the relaxation's first steps. No distortion of lower symmetry was looked for, except any that an order of spins or orbitals brings, so the crystal may be unstable against one.", "The crystal's relaxation moved far from the starting structure.", "Through its 6 Se, Mg shares edges with 6 Mg. That count leaves out Hg.", "Another structure of this formula, one from Alexandria in space group Pmn2_1, lies 40 meV per atom below the crystal. That structure has a formation energy of −0.829 eV per atom and 27.4 Å³ per atom, and is listed with 8 atoms in its primitive cell. On its own mesh of k-points, that structure's gap is 0.9 eV in r²SCAN+rVV10 (a full calculation, which looks between those k-points, may find it up to 1 eV narrower, or closed).", "The HgSe in the mixture lies 24 meV per atom below its usual form, which is in space group F-43m (COD 9000047).", "No moments survive from a start with parallel spins.", "The band gap is indirect, from a point near k = (0.26, 0, 0.26) to a point near k = (0.9, 0, −0.41). The least direct gap lies at Γ. Here k is in the reciprocal axes of the conventional cell."], "on_the_method": {"known_error": "On compounds with a large volume per atom in our tests, it missed measured formation enthalpies by 0.06 eV per atom and volumes by 1.7% on average. Its competing phases and elements may have used any of our builds. Put on one zero, their energies agreed within 0.13 meV per atom in nine of ten, but about one magnetic run in fifty ended in another state."}}, "run_times": {"relaxation_and_ground_state": ["The learned potential PET-MAD, first guess at the structure, which DFT may not use (4 atoms): 10 s on 4 vCPUs (AMD EPYC).", "r²SCAN+rVV10 single point, 4 runs (4 atoms): from 5 s (60 k-points) to 8 s (400 k-points) on 4 vCPUs (AMD EPYC), summing to 26 s.", "r²SCAN+rVV10 relaxation, 4 runs (4 atoms): from 6 s (96 k-points, 2 steps) to 10 s (96 k-points, 7 steps) on 4 vCPUs (AMD EPYC), summing to 31 s.", "r²SCAN+rVV10 single point with band energies, 3 runs (4 atoms, 96 k-points): from 7 s (bands at 52 k-points) to 16 s (bands at 185 k-points) on 4 vCPUs, summing to 30 s.", "r²SCAN+rVV10+SOC single point with band energies (4 atoms, 60 k-points, bands at 14 k-points): 10 s on 4 vCPUs (AMD EPYC).", "Together these used 7.1 vCPU-minutes."]}}